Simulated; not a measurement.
{"formula": "TaRu", "space_group": "Cmmm", "property": "relaxed structure and formation energy", "method": {"name": "r²SCAN", "program": "our DFT code", "known_error": "On alloys and other crystals with few anions or none in our tests, it missed measured formation enthalpies by 0.05 eV per atom and volumes by 1.5% on average. Its competing phases and elements may have used any of our builds. Put on one zero, their energies agreed within 0.13 meV per atom in nine of ten, but about one magnetic run in fifty ended in another state."}, "notes": ["A learned potential took the relaxation's first steps, and DFT finished it. No distortion of lower symmetry was looked for, except any that an order of spins or orbitals brings, so the crystal may be unstable against one.", "The values with spin–orbit coupling rest on a further run, with no atom moved. All the others leave it out. In our tests on six compounds, our DFT code and VASP differed by 0.01 eV per atom on average in the coupling's effect on the formation energy.", "The hull is built from a list of measured and predicted phases of these elements, in the same method. Most of those were relaxed by a learned potential and then loosely by DFT, which in a few left the potential's cell as it was.", "In our tests the cohesive energies of 22 transition metals missed by 0.4 eV per atom on average, and a compound carries its elements' errors in proportion.", "The states at the Fermi level are averaged over about 0.1 eV.", "The formation energy is relative to bcc Ta and hcp Ru.", "A real form can lie above another if it is made at high pressure or temperature. DFT can also misrank two forms, as r²SCAN puts rutile above anatase, and hcp Co above bcc."], "structure": {"cell": {"a": 6.122, "b": 6.783, "c": 3.03}, "sites": [["Ta", "4g", 0.2362, 0, 0], ["Ru", "4j", 0, 0.2715, 0.5]], "relaxed_in": "r²SCAN", "before_relaxation": {"source": "a calculated one from the Alexandria database", "space_group": "Cmmm", "cell": {"a": 6.183, "b": 6.815, "c": 3.042}, "sites": [["Ta", "4g", 0.2361, 0, 0], ["Ru", "4j", 0, 0.271, 0.5]]}}, "values": {"formation_energy_eV_per_atom": -0.377, "energy_above_hull_meV_per_atom": 52, "cohesive_energy_eV_per_atom": 7.5, "band_gap_eV": 0.0, "states_at_fermi_level_per_eV_per_atom": 0.81, "unenhanced_sommerfeld_coefficient_mJ_per_K2_per_mol_of_atoms": 1.91, "density_g_per_cm3": 14.89, "volume_Å3_per_atom": 15.73, "magnetic_order": "none", "formation_energy_with_spin_orbit_eV_per_atom": -0.387, "band_gap_with_spin_orbit_eV": 0.0, "states_at_fermi_level_with_spin_orbit_per_eV_per_atom": 0.8, "dimensions_of_bonding": 3, "is_polar": false, "nearest_neighbours_Å": {"Ta–Ru": 2.7}, "neighbours": {"Ta": "8 Ru (4 at 2.70 and 4 at 2.79 Å) and 6 Ta at 2.89 to 3.40 Å", "Ru": "8 Ta (4 at 2.70 and 4 at 2.79 Å) and 5 Ru (2 at 3.03, 2 at 3.07 and 1 at 3.10 Å)"}, "lowest_mixture_of_other_formulas": [{"formula": "Ta3Ru4", "space_group": "Pnma", "share_of_atoms": 0.636, "formation_energy_eV_per_atom": -0.403, "structure_is_by_analogy": true}, {"formula": "Ta5Ru3", "space_group": "Cmmm", "share_of_atoms": 0.364, "formation_energy_eV_per_atom": -0.357, "structure_is_from": "Alexandria"}], "energy_above_that_mixture_meV_per_atom": 10}, "measured": ["Measured at an unlisted temperature, in space group P4/mmm: a = 3.053 Å and c = 3.389 Å (Tsukamoto et al., Cryogenics, 1988; COD 1523017). The relaxed volume is 0.4% smaller. The relaxed crystal is less symmetric than the measured one: its cell's shape differs by strains of up to 0.6%, and its atoms are displaced by up to 0.15 Å. The measured crystal has half as many atoms in its primitive cell.", "Measured on RuTa (L1_0, P4/mmm): density 14.83 g/cm³.", "Measured on TaRu (P4/mmm): volume 15.79 Å³/atom (diffraction).", "Measured on TaRu (P4/mmm): volume 15.37 Å³/atom (diffraction)."], "notes_on_the_results": {"notes": ["The crystal lies 52 meV per atom above another structure of this formula, one from our own calculations in space group P2/m. That structure has a formation energy of −0.429 eV per atom and 15.8 Å³ per atom, and is listed with 12 atoms in its primitive cell. On its own mesh of k-points, that structure's gap is zero in r²SCAN.", "Another structure of this formula, a measured one (COD 1523017) in space group P4/mmm, lies 25 meV per atom above the crystal.", "No lower state came from starting with parallel or opposed spins."]}, "run_times": {"relaxation_and_ground_state": ["The learned potential PET-MAD, first guess at the structure, which DFT may not use (4 atoms): 8 s on 4 vCPUs (AMD EPYC).", "Our DFT code, r²SCAN single point, 10 runs: from 4 s (4 atoms, 512 k-points, light settings) to 14 s (8 atoms, 256 k-points, spin-polarised, light settings) on 4 vCPUs (Intel Xeon), summing to 95 s.", "Our DFT code, r²SCAN relaxation (4 atoms, 576 k-points, 7 steps): 14 s on 4 vCPUs (Intel Xeon).", "Our DFT code, r²SCAN relaxation (4 atoms, 3,388 k-points, 6 steps): 26 s on 16 vCPUs (Intel Xeon).", "Our DFT code, r²SCAN single point with band energies (4 atoms, 686 k-points, bands at 526 k-points): 13 s on 4 vCPUs (Intel Xeon).", "Our DFT code, r²SCAN single point with density of states (4 atoms, 2,662 k-points): 15 s on 4 vCPUs (Intel Xeon).", "Our DFT code, r²SCAN+SOC single point with density of states (4 atoms, 2,662 k-points): 13 s on 16 vCPUs (AMD EPYC).", "Together these used 20 vCPU-minutes."]}}